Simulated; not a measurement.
{"formula": "SrLaO2Br", "space_group": "Cmcm", "property": "orbital make-up of the electronic states", "method": {"name": "r²SCAN, with Löwdin's projections of the states", "program": "our DFT code", "known_error": "In our tests on 61 crystals, our DFT code and VASP agreed within 0.05 eV on a centre and 1 point on a share nine times in ten, but another choice of orbitals often changes a share by 10 to 60% of itself, and typically moves a centre by 0.1 eV, or by 0.3 for an early metal's d and 0.7 for a metal's p."}, "notes": ["Our DFT code projects the states on free atoms' orbitals, made orthogonal by Löwdin's method, and our own script averages over energy, so counts and shares are approximate.", "A shell's centre is the mean energy of the middle 80% of its filled states, over all its element's atoms, and its marks are the means around their 10% and 90% points. Its count includes its share of the bonds, so a formally empty shell has one too.", "What a shell has below the lowest energy that is counted, as in the 2s bands of N, O and F, is left out, so its count can be short.", "Energies are from the valence-band top, and states are counted down to −12 eV. A shell may have gaps between its marks, so its centre is a mean and needn't be a level. Weight in a distant band can pull a mark far out, and the centre too.", "The shares of the highest filled and the lowest empty state are means over any states that are degenerate with them. Those within 0.3 eV can differ, since a flatter band nearby can outweigh that state.", "The empty d shell of Sr is projected on for the shares, and not for the counts.", "The d shells of Sr and La are wide enough to take in part of the neighbours' states, so their weight in the filled states can be too high.", "The f shell of La is empty in the free atom, so its count is mixed in from other states, and its weight in the filled states depends much on the projection.", "These states are calculated without spin–orbit coupling, which would split Br 4p.", "The remaining notes are on the crystal's structure and ground state.", "The gap in r²SCAN is typically 20 to 30% too narrow, by our tests."], "caution": "Some of these results are doubtful; see the notes after them.", "values": {"filled_shells": {"La 5d": {"electrons_per_atom": 1.3, "centre_eV": -1.63, "lower_mark_eV": -2.6, "upper_mark_eV": -0.7}, "La 4f": {"electrons_per_atom": 0.2, "centre_eV": -0.8, "lower_mark_eV": -1.7, "upper_mark_eV": -0.2}, "O 2p": {"electrons_per_atom": 4.9, "centre_eV": -1.01, "lower_mark_eV": -1.9, "upper_mark_eV": -0.2}, "Br 4p": {"electrons_per_atom": 5.6, "centre_eV": -2.22, "lower_mark_eV": -2.8, "upper_mark_eV": -1.3}}, "shares_within_0.3_eV_of_the_valence_band_top_percent": {"O 2p": 86, "La 4f": 4, "La 5d": 3, "Br 4p": 2, "Sr 4d": 1, "the rest": 4}, "shares_within_0.3_eV_of_the_conduction_band_bottom_percent": {"La 5d": 20, "Sr 4d": 10, "O 2p": 1, "Br 4p": 1, "the rest": 68}, "shares_of_the_highest_filled_state_percent": {"O 2p": 94, "La 4f": 2, "Sr 4d": 1, "the rest": 2}, "shares_of_the_lowest_empty_state_percent": {"La 5d": 17, "Sr 4d": 11, "the rest": 72}}, "structure": {"cell": {"a": 5.9, "b": 13.195, "c": 5.874}, "sites": [["Sr", "4c", 0, 0.0872, 0.25], ["La", "4c", 0, 0.4185, 0.25], ["O", "8e", 0.2622, 0, 0], ["Br", "4c", 0, 0.7518, 0.25]], "relaxed_in": "r²SCAN", "starting_structure": "a calculated one, made by putting other elements into a structure from the Materials Project or the Crystallography Open Database and relaxing it with the learned potential PET-OMat"}, "ground_state": {"method": "r²SCAN", "program": "our DFT code", "energy_above_hull_meV_per_atom": 14, "magnetic_order": "none"}, "notes_on_the_results": {"notes": ["The rest of the states lies in shells that aren't named, such as most elements' outer s, or in no orbital, as between the atoms. At the conduction-band bottom it is so large that the named shells are a poor description. Most metals' empty p shells aren't projected on, so their neighbours' counts and shares take in part of that weight."]}, "run_times": {"this_property": ["Our DFT code, r²SCAN single point with density of states, 2 runs (10 atoms, 5×5×5 k-mesh, 1,210-point k-mesh for the density of states): 23 to 32 s each on 16 vCPUs (Intel Xeon).", "Of these, the runs added for the analysis of the shells (methods run: r²SCAN) used 6.1 vCPU-minutes.", "Of these, the runs added for the analysis of the band edges (methods run: r²SCAN) used 8.5 vCPU-minutes.", "A calculation may also rest on runs that weren't added for it."]}}